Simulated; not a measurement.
{"formula": "SmCrO3", "space_group": "Pnma", "property": "relaxed structure and ground state", "method": {"name": "r²SCAN+U (U = 1 eV on Cr)", "program": "our DFT code", "in_general": "The crystal is relaxed with density functional theory in our DFT code, a plane-wave PAW code, using r²SCAN+U, with spin. That is r²SCAN, a meta-GGA functional, with Dudarev's U of 1.4 eV on Ti, 1 eV on V, 1 eV on Cr, 1.7 eV on Mn, 2.5 eV on Fe, 2.3 eV on Co, 2.4 eV on Ni, 2.7 eV on Mo and 3 eV on W. DFT starts from a learned potential's guess (PET-MAD or PET-OMat) where that lies near the starting structure, and from the starting structure too where the guess goes far. A few collinear magnetic orders are tried wherever a moment survives, and the relaxation keeps the starting symmetry unless such an order, or an order of the orbitals, lowers it. All this is at 0 K, for perfectly ordered crystals, without zero-point energy, spin–orbit coupling or long-range dispersion forces. Each U acts on the metal's d orbitals, made orthogonal to its neighbours' orbitals. Shinagawa et al. fitted the values to oxides' enthalpies and cathodes' voltages (2026, arXiv:2611.35542), and we refitted V's and Fe's to measured enthalpies, since theirs act on other orbitals and are too strong on these. With a U the d electrons can settle in several states. So where a magnetic ion's electrons have a choice of orbitals, or a magnet has little or no gap, our DFT code searches for the lowest state within the cell. Where its orbitals have less symmetry than the crystal, the atoms are free to follow. Bonding puts some charge into orbitals that are formally empty, most often under 0.4 of an electron for each orbital and spin, but up to about 0.75 in those that point at the anions around trivalent or tetravalent Mn or Ni. So a d shell's printed occupations add up to more than its ion's count, by about 0.3 for a divalent ion in an oxide, 1 for a trivalent one, 2 for a tetravalent one, and 2 to 4.5 where it is formally empty.", "caveats": ["Sm's empty 4f level may really lie below the conduction band, and narrow the gap.", "Holding 4f in the core leaves false steps in formation energy. Beyond La's own error against measurement, our sesquioxides in plain r²SCAN are bound too weakly by 0.4 eV for each Pr, 0.25 for Nd and 0.1 for Sm, and too strongly by up to 0.1 for Tb to Er and 0.2 for Tm.", "The steps are smaller in alloys. The energy above competing phases mostly cancels these steps. A frozen 4f shell overstates the lanthanides' contraction. In our r²SCAN tests against measured cells, insulators' volumes were typically 2% too large with Pr or Nd and 1 to 2% too small with Dy to Tm, against 0.5% too large with Y, La or Lu.", "The reference energies of O₂, F₂, Cl₂ and each metal with a U, and most values of U, were fitted to measured formation enthalpies, which may have included this crystal's.", "Our PAW files hold the 4f electrons of Sm in the core, as those of a trivalent ion, so its 4f moments and levels are left out unless a method treats that shell by name."]}, "notes": ["Sm is calculated as trivalent, with its 4f electrons held in the core, so their moment and levels are left out. Its PAW file is pslibrary's, regenerated by Quantum ESPRESSO 7.5's atomic code with an added f projector that was set by agreement with VASP.", "Holding 4f in the core leaves false steps in formation energy. Beyond La's own error against measurement, our sesquioxides in plain r²SCAN are bound too weakly by 0.4 eV for each Pr, 0.25 for Nd and 0.1 for Sm, and too strongly by up to 0.1 for Tb to Er and 0.2 for Tm. Gd's and Lu's, with 4f in the valence, are 0.15 and 0.2 too weak on that scale. The steps are smaller in alloys. The energy above competing phases mostly cancels these steps. A frozen 4f shell overstates the lanthanides' contraction. In our r²SCAN tests against measured cells, insulators' volumes were typically 2% too large with Pr or Nd and 1 to 2% too small with Dy to Tm, against 0.5% too large with Y, La or Lu. Sm's empty 4f level may really lie below the conduction band, and narrow the gap."], "structure": {"cell": {"a": 5.534, "b": 7.648, "c": 5.35}, "sites": [["Sm", "4c", 0.0565, 0.25, 0.4862], ["Cr", "4a", 0, 0, 0], ["O", "4c", 0.475, 0.25, 0.5904], ["O", "8d", 0.205, 0.5475, 0.7027]], "relaxed_in": "r²SCAN+U (U = 1 eV on Cr)", "starting_structure": "a calculated one from the Materials Project", "before_relaxation": {"space_group": "Pnma", "cell": {"a": 5.547, "b": 7.654, "c": 5.352}, "sites": [["Sm", "4c", 0.058, 0.25, 0.4856], ["Cr", "4a", 0, 0, 0], ["O", "4c", 0.474, 0.25, 0.5926], ["O", "8d", 0.2038, 0.5486, 0.7014]]}}, "values": {"volume_Å3_per_atom": 11.32, "density_g_per_cm3": 7.34, "band_gap_eV": 2.96, "least_direct_gap_eV": 3.02, "magnetic_order_without_4f_moments": "antiferromagnetic", "net_spin_moment_without_4f_moments_μB_per_formula_unit": 0.0, "largest_atomic_spin_moment_without_4f_moments_μB": 2.38}, "notes_on_the_results": {"notes": ["Relaxed SmCrO₃: space group Pnma, 20 atoms in the primitive cell, 11.32 Å³ per atom, 7.34 g/cm³", "Neighbours: Sm has 8 O at 2.31 to 2.68 Å [1 more O at 3.12 Å]. Cr has 6 O (2 at 1.98 and 4 at 1.99 Å) [CrO₆ octahedron]. O1 has 2 Cr at 1.98 Å (151° apart) and 2 Sm at 2.31 and 2.38 Å. O2 has 2 Cr at 1.99 Å (150° apart) and 3 Sm (1 at 2.35, 1 at 2.54 and 1 at 2.68 Å). The shortest Sm–Cr distance is 3.11 Å, Sm–Sm 3.75 Å and Cr–Cr 3.82 Å.", "Formation energy: −3.196 eV per atom, from rhombohedral Sm (space group R-3m), Cr's fitted energy and O₂'s fitted energy.", "Magnetism: antiferromagnetic, with no net moment. Spins are opposed in all of the Cr–Cr pairs at 3.82 Å and in all at 3.85 Å. The spins form alternating (110) layers, 2.2 Å apart. The pairs that O bridges at over 140° are Cr–O–Cr at 3.82 Å (151°) and 3.85 Å (150°), all opposed. The moments within atomic spheres, whose radii are about 0.4 of each atom's shortest bond and so grow with it, are Cr ±2.38 μB. Sm's 4f moment is left out, since its 4f electrons are held in the core.", "This is the lowest state found from 18 collinear starts. On the structure relaxed from parallel spins, rougher runs with fewer k-points give the states these energies in meV per Cr, by the share of Cr–Cr pairs that are opposed: this order (all at 3.83 Å, all at 3.85 Å and none at 5.35 Å), −35; half at 3.83 Å, all at 3.85 Å and none at 5.35 Å, −29; all at 3.83 Å, half at 3.85 Å and all at 5.35 Å, −24; none at 3.83 Å, all at 3.85 Å and none at 5.35 Å, −24; parallel, 0. With each relaxed and with the full k-points, this state lies 37 meV per Cr below parallel spins. The list leaves out further states, from −24 up.", "Occupations of the d shells' natural orbitals, out of 1 for each spin, with U = 1 eV on Cr: Cr, majority 0.98 × 3, 0.30 × 2 and minority 0.24 × 2, 0.11, 0.10 × 2.", "Band gap (r²SCAN+U): 2.96 eV, indirect, from the zone-boundary point k = (0.5, 0, 0.5) to Γ. The least direct gap is 3.02 eV, at the zone-boundary point k = (0.5, 0, 0.5). Here k is in the reciprocal axes of the conventional cell."]}, "run_times": {"this_calculation": ["The learned potential PET-OMat, first guess at the structure, which DFT may not use (20 atoms): 10 s on 4 vCPUs (AMD EPYC).", "Our DFT code, r²SCAN+U single point, 17 runs: from 7 s (20 atoms, 36 k-points, light settings) to 80 s (40 atoms, 18 k-points, spin-polarised, light settings) on 4 vCPUs, summing to 8.1 min.", "Our DFT code, r²SCAN+U single point, 7 runs (spin-polarised): from 8 s (20 atoms, 36 k-points, light settings) to 26 s (20 atoms, 200 k-points) on 16 vCPUs, summing to 1.9 min.", "Our DFT code, r²SCAN+U relaxation, 2 runs (20 atoms, 36 k-points, spin-polarised, 5 steps): 13 to 14 s each on 16 vCPUs (AMD EPYC).", "Our DFT code, r²SCAN+U single point with band energies, 2 runs (20 atoms, 200 k-points, spin-polarised): 26 s (bands at 51 k-points) and 39 s (bands at 101 k-points) on 16 vCPUs (AMD EPYC).", "Together these used 88 vCPU-minutes."]}}